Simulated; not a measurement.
{"formula": "K3Ce2YS6", "space_group": "C2/m", "property": "band gap", "method": {"name": "HSE06, without phonons or spin–orbit coupling", "program": "dft", "known_error": "We have no test on such magnets, and in our tests on 44 magnetic insulators of 3d metals HSE06 missed the measured gap by 0.7 eV on average."}, "notes": ["The least direct gap is taken within one spin.", "Coordinates of k are in the reciprocal axes of the conventional cell.", "The remaining notes are on the crystal's structure and ground state.", "r²SCAN leaves the 4f electron of trivalent Ce at the Fermi level, which can make an insulator a metal. A partly filled 4f shell has several states in r²SCAN, and a calculation can end in one that is up to 0.1 eV per atom above the lowest.", "r²SCAN+rVV10 can choose the wrong magnetic order, or give one to a crystal that really has none."], "caution": "The crystal's structure or ground state is in some doubt; see the notes after the results.", "values": {"band_gap_eV": 2.94, "gap_type": "indirect, but nearly direct", "valence_top_at": "zone-boundary point k = (0, 0, 0.5)", "conduction_bottom_at": "zone-boundary point k = (0, 1, 0)", "least_direct_gap_eV": 2.96, "least_direct_gap_at": "zone-boundary point k = (0, 1, 0)"}, "structure": {"cell": {"a": 7.197, "b": 12.466, "c": 7.647, "beta": 108.3}, "sites": [["K", "2a", 0, 0, 0], ["K", "4g", 0, 0.3322, 0], ["Ce", "4h", 0, 0.1666, 0.5], ["Y", "2d", 0, 0.5, 0.5], ["S", "4i", 0.2456, 0, 0.7081], ["S", "8j", 0.2313, 0.3381, 0.708]], "relaxed_in": "r²SCAN+rVV10", "starting_structure": "a calculated one from the Alexandria database"}, "ground_state": {"method": "r²SCAN+rVV10", "program": "dft", "energy_above_hull_meV_per_atom": 4, "band_gap_eV": 0.76, "magnetic_order": "ferromagnetic", "kind_of_order_is_decided_in_this_method": false}, "notes_on_the_results": {"notes": ["Both edges belong to the majority spin.", "The remaining notes are on the crystal's structure and ground state.", "The magnetic order is undecided, since the lowest states are too close to rank with confidence.", "The gap depends on the order: in r²SCAN+rVV10 and on the same k-points, another state, with opposed spins and no net moment, has a gap that is 0.10 eV wider."]}, "run_times": {"this_property": ["HSE06 single point with band energies (12 atoms, 3×3×3 k-mesh, bands at 6 k-points, spin-polarised): 3.8 min on 16 vCPUs (Intel Xeon)."]}}